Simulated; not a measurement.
{"formula": "Li3HF2", "space_group": "P3m1", "property": "electric field gradients and quadrupole couplings", "method": {"name": "r²SCAN", "program": "dft", "known_error": "In our tests on 74 crystals, 83 quadrupole couplings of various elements lay typically 10% from the measured ones, and within 25% four times in five, though small ones can be far off."}, "notes": ["The gradients are for atoms at rest. Vzz is the tensor's principal value of largest size. A coupling is the size of eQVzz/h, for the isotope's tabulated quadrupole moment Q (Stone, IAEA, INDC(NDS)-0833, 2021). A site's number counts its element's sites in the structure's order.", "Our tests had no ²H.", "The remaining notes are on the crystal's structure and ground state.", "The gap in r²SCAN is typically 20 to 30% too narrow, by our tests."], "structure": {"cell": {"a": 3.036, "c": 7.477}, "sites": [["Li", "1a", 0, 0, 0], ["Li", "1b", "1/3", "2/3", 0.3372], ["Li", "1c", "2/3", "1/3", 0.6674], ["H", "1a", 0, 0, 0.2524], ["F", "1b", "1/3", "2/3", 0.5849], ["F", "1c", "2/3", "1/3", 0.9156]], "relaxed_in": "r²SCAN", "starting_structure": "a calculated one from the Alexandria database"}, "values": {"sites": {"Li1": {"Vzz_1e21_V_per_m2": 0.016, "asymmetry": 0.0, "Vzz_axis": "along c (towards a neighbouring H)", "isotope": "7Li", "quadrupole_coupling_size_MHz": 0.015, "highest_NQR_line_MHz": 0.008}, "Li2": {"Vzz_1e21_V_per_m2": -0.005, "asymmetry": 0.0, "Vzz_axis": "along c (towards a neighbouring F)", "isotope": "7Li", "quadrupole_coupling_size_MHz": 0.0052, "highest_NQR_line_MHz": 0.0026}, "Li3": {"Vzz_1e21_V_per_m2": 0.0}, "H": {"Vzz_1e21_V_per_m2": 0.01, "asymmetry": 0.0, "isotope": "2H", "quadrupole_coupling_size_MHz": 0.0007, "highest_NQR_line_MHz": 0.0005}, "F1": {"Vzz_1e21_V_per_m2": 0.133, "asymmetry": 0.0}, "F2": {"Vzz_1e21_V_per_m2": -0.011, "asymmetry": 0.0}}}, "ground_state": {"method": "r²SCAN", "program": "dft", "energy_above_hull_meV_per_atom": 53, "magnetic_order": "none"}, "notes_on_the_results": {"notes": ["At Li3, Vzz is under 0.005 in size, and is counted as zero."]}, "run_times": {"this_property": ["r²SCAN single point with electric field gradients (6 atoms, 576 k-points): 7 s on 4 vCPUs (Intel Xeon)."]}}